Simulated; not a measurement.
{"formula": "HoPO4", "space_group": "I4_1/amd", "property": "the electronic and static permittivities, Born charges and optical vibrations at Γ", "method": {"name": "the dielectric response, starting from the crystal as relaxed in BLYP", "program": "our DFT code", "run_in": "BLYP", "as_run": ["Our DFT code calculated the response to a field and the vibrations at Γ by perturbation theory in BLYP, for the relaxed crystal."], "by_quantity": ["birefringence: BLYP, of the electrons alone, at long wavelengths; in size", "refractive index: BLYP, of the electrons alone, at long wavelengths"], "in_general": "Perturbation theory gives the electronic permittivity and, except in most magnets, the Born charges. Where it can't take the ground state's functional, another stands in. Harmonic vibrations give the ions' part. Against measurements, r²SCAN's electronic permittivity was typically 5% off (HSE06's 2%), at worst 31% high or 66% low, and the top frequency 3%. Across 120 crystals, r²SCAN's static permittivity was typically 4% off below 20, and 21% above. Our DFT code gives the electrons' response and force constants. A repeat uses VASP. Our own scripts take slopes where runs give only forces or Berry phases, impose symmetry and sum rules, find the modes, and apply Gonze and Lee's formulas.", "caveats": ["Our PAW files hold the 4f electrons of Ho in the core, as those of a trivalent ion, so its 4f moments and levels are left out unless a method treats that shell by name."]}, "notes": ["Our DFT code calculated the response to a field and the vibrations at Γ by perturbation theory in BLYP, for the relaxed crystal."], "values": {"electronic_permittivity": 3.22, "static_permittivity": 9.5, "refractive_index": 1.795, "birefringence": 0.114, "lowest_optical_vibration_at_Γ_in_cm⁻¹": 126, "highest_vibration_at_Γ_without_the_longitudinal_shift_in_cm⁻¹": 990, "highest_vibration_at_Γ_with_the_longitudinal_shift_in_cm⁻¹": 1117}, "structure": {"origin_choice": 2, "cell": {"a": 6.996, "c": 6.091}, "sites": [["Ho", "4a", 0, 0.75, 0.125], ["P", "4b", 0, 0.25, 0.375], ["O", "16h", 0, 0.0763, 0.2144]], "relaxed_in": "BLYP", "starting_structure": "a measured one from the Crystallography Open Database"}, "notes_on_the_results": {"notes": ["Electronic permittivity ε∞, with the ions held: 3.08 in the plane of a and b and 3.50 along c, with a mean of 3.22. Well below the gap and above the vibrations, the mean gives a refractive index of 1.795, and the birefringence is 0.114, with the higher index for a field along c.", "Born charges in e, as means over directions: Ho +3.94, P +3.71 (principal values +3.35, +3.35 and +4.44), O −1.91 (principal values −2.92, −1.79 and −1.03).", "Static permittivity, with the ions free and the cell held: 9.12 in the plane of a and b and 10.3 along c, with a mean of 9.51. Of the 6.29 that the ions add to the mean, 3.21 comes from the vibration at 179 cm⁻¹ (kinetic energy 47% O, 36% Ho and 18% P), 1.85 from that at 247 cm⁻¹ (55% O and 35% Ho) and 0.57 from that at 920 cm⁻¹ (57% O and 43% P). The polar vibrations' mean frequency, weighted by what each adds and taken over inverse squares, is 217 cm⁻¹.", "Optical vibrations at Γ, without the longitudinal shift, run from 126 to 990 cm⁻¹, and number 33. The lowest one's kinetic energy is 85% Ho, and the highest one's 60% O and 40% P. With the field that a long polar wave brings, the highest frequency in any direction is 1117 cm⁻¹, and that vibration's kinetic energy is 52% O and 48% P."]}, "run_times": {"this_calculation": ["Our DFT code, BLYP DFPT Γ-point phonons, permittivity and Born charges with their ground state (12 atoms, 4×4×4 k-mesh): 2.2 min on 4 vCPUs (Intel Xeon)."]}}